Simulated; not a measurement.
{"series": "Core levels after adsorption of GaMe3 on metals with adsorbed O", "what_changes": "the metal, with its usual cover of O", "about": "These values are gathered from the members' own records, and the series may have further members that aren't given here. A pair of members is compared in the methods that have both. The methods disagree on it if two put it in opposite orders, each by more than any stated margin, and it's otherwise too close to tell if one is within that margin. Signs are counted likewise. A percentage is null where the mean size is within the margin. Agreement between methods doesn't show that they're right.", "quantities": [{"quantity": "Ga 2p3/2 binding energy from the Fermi level, in eV", "methods_and_checks": ["Plane-wave PAW DFT in VASP 6.6.1, as the difference of total energies with and without a core hole, corrected on a surface for the hole's periodic images. Each functional takes the same structure, which r²SCAN+rVV10 in our DFT code relaxed, mostly from a learned potential's proposal. Each element's binding energies are tied to one measured line, so the functionals' agreement on their size shows little, and it's their changes between members that test them. The runs have a frozen core, and on our test molecules r²SCAN's 2p shifts of Al, Si, P and S were on average 6 to 7% larger than all-electron PySCF's, by up to 0.6 eV, and some metals' were off by as large a share or more. A small shift whose initial- and final-state parts nearly cancel can be off by a larger one. A member with unlike atoms of an element gives the sort that its note names. Unless the quantity names an element, that atom can be of another element from one member to the next, as the one that binds comes first. Outside metals each face has its own zero, its vacuum level, so a change of binding energy between faces includes that of their potentials, and spectra wouldn't show it as it stands. Members can differ in their site and coverage, and their own records have the known errors."], "members": [{"member": "Mo(110), with half a layer of O in threefold hollows (2×1)", "note": "2p3/2 of Ga in GaMe3, bonded to 3 C, and to O of the surface; its sort is unchecked against measurements", "r²SCAN": 1116.6, "RPBE": 1116.54, "PBEsol": 1116.46}, {"member": "Ru(0001), with a quarter layer of O in hcp hollows (2×2)", "note": "2p3/2 of Ga in GaMe3, bonded to 3 C, and to O of the surface; its sort is unchecked against measurements", "r²SCAN": 1115.96, "RPBE": 1115.93, "PBEsol": 1115.83}], "agreement": {"margin": 0.1, "all methods": {"on_each_member's_sign": {"agree": 2, "disagree": 0}, "on_each_pair's_order": {"agree": 1, "disagree": 0}}, "RPBE against r²SCAN": {"on_each_member's_sign": {"agree": 2, "disagree": 0}, "on_each_pair's_order": {"agree": 1, "disagree": 0}, "mean_difference": -0.045, "mean_absolute_difference_as_percent_of_the_mean_size": 0.0, "mean_absolute_difference_in_changes_between_members_as_percent_of_their_mean_size": 4.7}, "PBEsol against r²SCAN": {"on_each_member's_sign": {"agree": 2, "disagree": 0}, "on_each_pair's_order": {"agree": 1, "disagree": 0}, "mean_difference": -0.135, "mean_absolute_difference_as_percent_of_the_mean_size": 0.0, "mean_absolute_difference_in_changes_between_members_as_percent_of_their_mean_size": 1.6}}}, {"quantity": "shift from free GaMe3's Ga bonded to 3 C, in eV", "methods_and_checks": ["Plane-wave PAW DFT in VASP 6.6.1, as the difference of total energies with and without a core hole, corrected on a surface for the hole's periodic images. Each functional takes the same structure, which r²SCAN+rVV10 in our DFT code relaxed, mostly from a learned potential's proposal. Each element's binding energies are tied to one measured line, so the functionals' agreement on their size shows little, and it's their changes between members that test them. The runs have a frozen core, and on our test molecules r²SCAN's 2p shifts of Al, Si, P and S were on average 6 to 7% larger than all-electron PySCF's, by up to 0.6 eV, and some metals' were off by as large a share or more. A small shift whose initial- and final-state parts nearly cancel can be off by a larger one. A member with unlike atoms of an element gives the sort that its note names. Unless the quantity names an element, that atom can be of another element from one member to the next, as the one that binds comes first. Outside metals each face has its own zero, its vacuum level, so a change of binding energy between faces includes that of their potentials, and spectra wouldn't show it as it stands. Members can differ in their site and coverage, and their own records have the known errors."], "members": [{"member": "Mo(110), with half a layer of O in threefold hollows (2×1)", "note": "2p3/2 of Ga in GaMe3, bonded to 3 C, and to O of the surface; counted from free GaMe3's Ga bonded to 3 C; its sort is unchecked against measurements", "r²SCAN": -1.46, "RPBE": -1.56, "PBEsol": -1.46}, {"member": "Ru(0001), with a quarter layer of O in hcp hollows (2×2)", "note": "2p3/2 of Ga in GaMe3, bonded to 3 C, and to O of the surface; counted from free GaMe3's Ga bonded to 3 C; its sort is unchecked against measurements", "r²SCAN": -1.99, "RPBE": -2.05, "PBEsol": -1.94}], "agreement": {"margin": 0.1, "all methods": {"on_each_member's_sign": {"agree": 2, "disagree": 0}, "on_each_pair's_order": {"agree": 1, "disagree": 0}}, "RPBE against r²SCAN": {"on_each_member's_sign": {"agree": 2, "disagree": 0}, "on_each_pair's_order": {"agree": 1, "disagree": 0}, "mean_difference": -0.08, "mean_absolute_difference_as_percent_of_the_mean_size": 4.6, "mean_absolute_difference_in_changes_between_members_as_percent_of_their_mean_size": 7.5}, "PBEsol against r²SCAN": {"on_each_member's_sign": {"agree": 2, "disagree": 0}, "on_each_pair's_order": {"agree": 1, "disagree": 0}, "mean_difference": 0.025, "mean_absolute_difference_as_percent_of_the_mean_size": 1.4, "mean_absolute_difference_in_changes_between_members_as_percent_of_their_mean_size": 9.4}}}, {"quantity": "C 1s binding energy from the Fermi level, in eV", "methods_and_checks": ["Plane-wave PAW DFT in VASP 6.6.1, as the difference of total energies with and without a core hole, corrected on a surface for the hole's periodic images. Each functional takes the same structure, which r²SCAN+rVV10 in our DFT code relaxed, mostly from a learned potential's proposal. Each element's binding energies are tied to one measured line, so the functionals' agreement on their size shows little, and it's their changes between members that test them. The runs have a frozen core, and on our test molecules r²SCAN's 2p shifts of Al, Si, P and S were on average 6 to 7% larger than all-electron PySCF's, by up to 0.6 eV, and some metals' were off by as large a share or more. A small shift whose initial- and final-state parts nearly cancel can be off by a larger one. A member with unlike atoms of an element gives the sort that its note names. Unless the quantity names an element, that atom can be of another element from one member to the next, as the one that binds comes first. Outside metals each face has its own zero, its vacuum level, so a change of binding energy between faces includes that of their potentials, and spectra wouldn't show it as it stands. Members can differ in their site and coverage, and their own records have the known errors."], "members": [{"member": "Mo(110), with half a layer of O in threefold hollows (2×1)", "note": "1s of C in GaMe3, bonded to 3 H and Ga, and to Mo of the surface; its sort is unchecked against measurements", "r²SCAN": 283.33, "RPBE": 283.39, "PBEsol": 283.43}, {"member": "Ru(0001), with a quarter layer of O in hcp hollows (2×2)", "note": "1s of C in GaMe3, bonded to 3 H and Ga; the mean of 2 at 282.84 and 1 at 282.79 in r²SCAN; its sort is unchecked against measurements", "r²SCAN": 282.82, "RPBE": 282.92, "PBEsol": 282.87}], "agreement": {"margin": 0.1, "all methods": {"on_each_member's_sign": {"agree": 2, "disagree": 0}, "on_each_pair's_order": {"agree": 1, "disagree": 0}}, "RPBE against r²SCAN": {"on_each_member's_sign": {"agree": 2, "disagree": 0}, "on_each_pair's_order": {"agree": 1, "disagree": 0}, "mean_difference": 0.08, "mean_absolute_difference_as_percent_of_the_mean_size": 0.0, "mean_absolute_difference_in_changes_between_members_as_percent_of_their_mean_size": 7.8}, "PBEsol against r²SCAN": {"on_each_member's_sign": {"agree": 2, "disagree": 0}, "on_each_pair's_order": {"agree": 1, "disagree": 0}, "mean_difference": 0.075, "mean_absolute_difference_as_percent_of_the_mean_size": 0.0, "mean_absolute_difference_in_changes_between_members_as_percent_of_their_mean_size": 9.8}}}, {"quantity": "shift from free GaMe3's C bonded to 3 H and Ga, in eV", "methods_and_checks": ["Plane-wave PAW DFT in VASP 6.6.1, as the difference of total energies with and without a core hole, corrected on a surface for the hole's periodic images. Each functional takes the same structure, which r²SCAN+rVV10 in our DFT code relaxed, mostly from a learned potential's proposal. Each element's binding energies are tied to one measured line, so the functionals' agreement on their size shows little, and it's their changes between members that test them. The runs have a frozen core, and on our test molecules r²SCAN's 2p shifts of Al, Si, P and S were on average 6 to 7% larger than all-electron PySCF's, by up to 0.6 eV, and some metals' were off by as large a share or more. A small shift whose initial- and final-state parts nearly cancel can be off by a larger one. A member with unlike atoms of an element gives the sort that its note names. Unless the quantity names an element, that atom can be of another element from one member to the next, as the one that binds comes first. Outside metals each face has its own zero, its vacuum level, so a change of binding energy between faces includes that of their potentials, and spectra wouldn't show it as it stands. Members can differ in their site and coverage, and their own records have the known errors."], "members": [{"member": "Mo(110), with half a layer of O in threefold hollows (2×1)", "note": "1s of C in GaMe3, bonded to 3 H and Ga, and to Mo of the surface; counted from free GaMe3's C bonded to 3 H and Ga; its sort is unchecked against measurements", "r²SCAN": -1.15, "RPBE": -1.26, "PBEsol": -1.09}, {"member": "Ru(0001), with a quarter layer of O in hcp hollows (2×2)", "note": "1s of C in GaMe3, bonded to 3 H and Ga; the mean of 2 at -1.52 and 1 at -1.58 in r²SCAN; counted from free GaMe3's C bonded to 3 H and Ga; its sort is unchecked against measurements", "r²SCAN": -1.54, "RPBE": -1.62, "PBEsol": -1.51}], "agreement": {"margin": 0.1, "all methods": {"on_each_member's_sign": {"agree": 2, "disagree": 0}, "on_each_pair's_order": {"agree": 1, "disagree": 0}}, "RPBE against r²SCAN": {"on_each_member's_sign": {"agree": 2, "disagree": 0}, "on_each_pair's_order": {"agree": 1, "disagree": 0}, "mean_difference": -0.095, "mean_absolute_difference_as_percent_of_the_mean_size": 7.1, "mean_absolute_difference_in_changes_between_members_as_percent_of_their_mean_size": 7.7}, "PBEsol against r²SCAN": {"on_each_member's_sign": {"agree": 2, "disagree": 0}, "on_each_pair's_order": {"agree": 1, "disagree": 0}, "mean_difference": 0.045, "mean_absolute_difference_as_percent_of_the_mean_size": 3.3, "mean_absolute_difference_in_changes_between_members_as_percent_of_their_mean_size": 7.7}}}, {"quantity": "shift from the substrate's own line, of a surface atom that the species has changed, in eV", "methods_and_checks": ["Plane-wave PAW DFT in VASP 6.6.1, as the difference of total energies with and without a core hole, corrected on a surface for the hole's periodic images. Each functional takes the same structure, which r²SCAN+rVV10 in our DFT code relaxed, mostly from a learned potential's proposal. Each element's binding energies are tied to one measured line, so the functionals' agreement on their size shows little, and it's their changes between members that test them. The runs have a frozen core, and on our test molecules r²SCAN's 2p shifts of Al, Si, P and S were on average 6 to 7% larger than all-electron PySCF's, by up to 0.6 eV, and some metals' were off by as large a share or more. A small shift whose initial- and final-state parts nearly cancel can be off by a larger one. A member with unlike atoms of an element gives the sort that its note names. Unless the quantity names an element, that atom can be of another element from one member to the next, as the one that binds comes first. Outside metals each face has its own zero, its vacuum level, so a change of binding energy between faces includes that of their potentials, and spectra wouldn't show it as it stands. Members can differ in their site and coverage, and their own records have the known errors."], "members": [{"member": "Mo(110), with half a layer of O in threefold hollows (2×1)", "note": "3d5/2 of surface Mo bonded to H, O and 10 Mo, and to C of the species; its sort is unchecked against measurements", "r²SCAN": 0.29, "RPBE": 0.24, "PBEsol": 0.24}, {"member": "Ru(0001), with a quarter layer of O in hcp hollows (2×2)", "note": "3d5/2 of surface Ru bonded to H and 9 Ru; its sort is unchecked against measurements", "r²SCAN": -0.41, "RPBE": -0.38, "PBEsol": -0.35}], "agreement": {"margin": 0.1, "all methods": {"on_each_member's_sign": {"agree": 2, "disagree": 0}, "on_each_pair's_order": {"agree": 1, "disagree": 0}}, "RPBE against r²SCAN": {"on_each_member's_sign": {"agree": 2, "disagree": 0}, "on_each_pair's_order": {"agree": 1, "disagree": 0}, "mean_difference": -0.01, "mean_absolute_difference_as_percent_of_the_mean_size": 11.4, "mean_absolute_difference_in_changes_between_members_as_percent_of_their_mean_size": 11.4}, "PBEsol against r²SCAN": {"on_each_member's_sign": {"agree": 2, "disagree": 0}, "on_each_pair's_order": {"agree": 1, "disagree": 0}, "mean_difference": 0.005, "mean_absolute_difference_as_percent_of_the_mean_size": 15.7, "mean_absolute_difference_in_changes_between_members_as_percent_of_their_mean_size": 15.7}}}]}